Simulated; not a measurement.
{"formula": "NbO(PO4)", "space_group": "P2_1/c", "property": "spin–orbit splittings at the band edges", "method": {"name": "r²SCAN with spin–orbit coupling", "program": "dft", "known_error": "In our tests on 11 semiconductors with no atom heavier than tellurium, r²SCAN's split-off energies were typically 5% under the measured ones (in Carrier and Wei, arXiv:cond-mat/0403409), while its gaps are usually too narrow, and its spin splittings have had only one test against measurement (Sakano et al., arXiv:1205.3005)."}, "notes": ["The bands, and so the gap, were made self-consistent with spin–orbit coupling, with no atom moved.", "The crystal has an inversion, which with time reversal keeps every level twofold, so no band's spins are split.", "The remaining notes are on the crystal's structure and ground state.", "In a wide-gap oxide of Ti, V, Nb, Ta, Mo or W, the gap in r²SCAN is typically 0 to 15% below the measured edge of absorption, by our tests."], "structure": {"cell": {"a": 13.106, "b": 5.309, "c": 13.293, "beta": 120.21}, "sites": [["Nb", "4e", 0.0625, 0.2437, 0.1979], ["Nb", "4e", 0.4376, 0.7456, 0.1353], ["P", "4e", 0.1539, 0.7349, 0.091], ["P", "4e", 0.3461, 0.2381, 0.9378], ["O", "4e", 0.0085, 0.5367, 0.2394], ["O", "4e", 0.0819, 0.7363, 0.4583], ["O", "4e", 0.1193, 0.5594, 0.6482], ["O", "4e", 0.1354, 0.0261, 0.6263], ["O", "4e", 0.2148, 0.2484, 0.3442], ["O", "4e", 0.2848, 0.7311, 0.6291], ["O", "4e", 0.3722, 0.5224, 0.493], ["O", "4e", 0.3723, 0.0562, 0.5275], ["O", "4e", 0.4187, 0.2162, 0.378], ["O", "4e", 0.4975, 0.0329, 0.2328]], "relaxed_in": "r²SCAN", "starting_structure": "a measured one from the Crystallography Open Database"}, "values": {"r²SCAN_gap_without_the_coupling_eV": 3.09, "r²SCAN_gap_with_the_coupling_eV": 3.09, "valence_top_at": "Γ", "conduction_bottom_at": "Γ", "valence_spin_splitting_meV": 0, "valence_spin_splitting_coefficient_α_eV_Å": 0, "conduction_spin_splitting_meV": 0, "conduction_spin_splitting_coefficient_α_eV_Å": 0}, "ground_state": {"method": "r²SCAN", "program": "dft", "energy_above_hull_meV_per_atom": 0, "magnetic_order": "none"}, "notes_on_the_results": {"notes": ["Without the coupling, neither edge is a threefold level that lies clear of the other bands, so no split-off energy is given."]}, "run_times": {"this_property": ["r²SCAN+SOC single point with band energies (56 atoms, 15 k-points, with a search for the band edges over many further k-points): 54 s on 16 vCPUs (AMD EPYC)."]}}